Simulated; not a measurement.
{"step": "cyclo[C(CH2CH3)CH2CH2CHCH]* → EtCpH* + H*", "abbreviations": {"EtCpH": "1-ethylcyclopentadiene, C7H10"}, "face": "Ir(211)", "about": "Part of a network of reactions for the thermal atomic layer deposition of Ir on itself. The slab was cut from the crystal at rev-vdW-DF2's lattice (a = 3.859 Å), and is 8.5 Å thick, with its lowest 50% of atoms held. It has (111) terraces three atoms wide, between (100) steps. In rev-vdW-DF2's tests of this slab with Cl, CO and an adatom, a finer k-mesh than the energies' moved an energy of adsorption by up to 0.008 eV (0.4%), a wider cell (where the site was the same) by 0.009 eV (0.5%), and more held layers by 0.02 eV (1.2%), where the percentages are of those energies' mean size.", "method": "Plane-wave PAW DFT in our DFT code. rev-vdW-DF2 made the structures and vibrations, from starts that learned potentials proposed, and r²SCAN+rVV10, optB88-vdW and RPBE are single points on those structures. optB88-vdW is close kin to rev-vdW-DF2, so their agreement shows little, and RPBE has no dispersion, so it binds large fragments too weakly. A star marks what is adsorbed. Each fragment is alone in its cell on a clean face, where a film that grows is crowded and rough. Energies are electronic, with no zero-point energy unless they say so. The slab is Ir72, with its lowest 36 atoms held, in a cell of 1.09 nm² by 27.5 Å, with a dipole correction. Its k-mesh is 2×2 shifted for structures and 3×3 shifted for energies, which are extrapolated from a Gaussian smearing of 0.2 eV. Each energy had a search for lower electronic states. rev-vdW-DF2's also tested for a magnet, and the other methods have spin only where it found one. Wavenumbers are with the slab held still, so by the reduced mass the stretch of a bond to one of its atoms is too low, by up to about half where that atom is much the lighter. Reactants and products are each at their lowest found, and apart, from runs that aren't among those timed here. Atoms count as bonded within 1.22 times the sum of their covalent radii plus 0.1 Å, and hollows of different stacking aren't told apart.", "search": "The learned potential PET-MAD began 18 scans and 40 guesses with the bonds half made, and refined the lowest, which it also tried at 24 other places. Another learned potential climbed from 32 copies of the lowest tops. DFT tried 3 of the lowest paths, and a lower one may exist. Moves between sites and conformers are taken to be faster than the step. One calculator jumped between all these structures, which is the likely cause of any warning on its trajectory's energy.", "known_errors": ["Against 15 barriers of small molecules on Ru, Rh, Ir and NiAl, derived from measurements (three are those of functionals that match molecular beams, one of them RPBE), the mean absolute error was 0.41 eV (46% of the mean size) in rev-vdW-DF2, 0.50 (55%) in r²SCAN+rVV10, 0.35 (39%) in optB88-vdW and 0.16 (18%) in RPBE. On average rev-vdW-DF2 put the 7 from the gas 0.56 eV (77%) too low, the 5 splittings on the surface 0.29 eV (31%) too low and the 3 recombinations 0.28 eV (22%) too high. In rev-vdW-DF2, 29 differences between them of over 0.2 eV (0.87 on average) were 58% off, and 86% had the right sign. So rev-vdW-DF2 missed our pass mark (0.2 eV and 25%, with differences under 50% off and 85% right in sign). RPBE met it. Trends between faces are barely tested. No measured case had a halogen, a precursor or a large ligand, or was on Mo or a silicide.", "A random 162 steps were searched again on PET-MAD alone, about three times as hard and from another seed. In rev-vdW-DF2 its top was over 0.1 eV lower (about 14% of a typical barrier) in 24, and that much higher in 11. Only 10 of the lower ones were converged saddles that lead to the products, and those were at most 0.5 eV lower.", "As a test of the program alone, VASP made r²SCAN+rVV10 single points on the same structures for 1099 steps of smaller fragments without spin. Its barriers differed from our DFT code's by a mean 0.004 eV (0.6% of their mean size), and by at most 0.03."], "outcome": "The top is a saddle that was converged on DFT's forces, with a negative curvature along its mode. DFT relaxations from its two sides gave the structures before and after it. Those could stop at 0.05 eV/Å, so either may be a shelf and no true minimum.", "top_above_the_reactants_eV": {"rev-vdW-DF2": 0.16, "r²SCAN+rVV10": 0.1, "optB88-vdW": 0.27, "RPBE": 0.34, "range": "0.24 eV, 110% of their mean size (0.17 eV without RPBE)"}, "reaction_energy_eV": {"rev-vdW-DF2": -0.79, "r²SCAN+rVV10": -0.91, "optB88-vdW": -0.69, "RPBE": -0.65, "range": "0.26 eV, 34% of their mean size (0.22 eV without RPBE)", "signs": "agree"}, "rates": {"about": "By transition-state theory, at kT/h over the highest in free energy of the top and the two sides, with no tunnelling, diffusion or count of equivalent paths. Where two fragments meet, a constant is per site, and is to be multiplied by both coverages. The adsorbate's atoms vibrate harmonically on a rigid slab, with imaginary modes and those under 50 cm⁻¹ raised to that, which understates the entropy of what is loosely bound.", "°C": [200, 300, 400], "forward": {"rev-vdW-DF2_zero_point_change_to_the_top_eV": -0.11, "rev-vdW-DF2_prefactor_over_the_top_at_300_°C_per_s": "3.1e+12", "log10_rate_constant_per_s": {"rev-vdW-DF2": [11.9, 12.0, 12.2], "r²SCAN+rVV10": [12.6, 12.6, 12.6], "optB88-vdW": [10.8, 11.1, 11.4], "RPBE": [10.0, 10.5, 10.8], "range": [2.6, 2.1, 1.8], "range_without_RPBE": [1.8, 1.5, 1.2]}}, "backward": {"rev-vdW-DF2_zero_point_change_to_the_top_eV": 0.0, "rev-vdW-DF2_prefactor_over_the_top_at_300_°C_per_s": "9.3e+12", "log10_rate_constant_per_s": {"rev-vdW-DF2": [2.8, 4.6, 5.9], "r²SCAN+rVV10": [2.1, 4.0, 5.4], "optB88-vdW": [2.7, 4.5, 5.8], "RPBE": [2.4, 4.3, 5.6], "range": [0.7, 0.6, 0.5], "range_without_RPBE": [0.7, 0.6, 0.5]}}}, "in_rev-vdW-DF2": {"apart": {"cyclo[C(CH2CH3)CH2CH2CHCH]*": "C to 1 Ir (×3)", "EtCpH*": "C to 1 Ir (×4)", "H*": "H to 2 Ir"}, "along_the_path": {"before": {"eV_against_the_top_on_the_structures_mesh": -0.02, "parting_C13–H15_Å": 1.23, "bonded": "C to 1 Ir (×4); H to 1 Ir"}, "top": {"eV_against_the_top_on_the_structures_mesh": 0.0, "parting_C13–H15_Å": 1.41, "bonded": "C to 1 Ir (×4); H to 1 Ir"}, "after": {"eV_against_the_top_on_the_structures_mesh": -0.51, "parting_C13–H15_Å": 2.33, "bonded": "C to 1 Ir (×4); H to 2 Ir"}}, "at_the_top": {"bonds_to_the_slab_Å": {"C8–Ir(s)": [2.17], "C9–Ir(s)": [2.18], "C11–Ir(s)": [2.13], "C13–Ir(s)": [2.27], "H15–Ir(s)": [1.73]}, "own_bonds_Å": {"C1–C5": 1.53, "C5–C8": 1.51, "C8–C9": 1.44, "C9–C11": 1.49, "C11–C13": 1.47, "C8–C16": 1.53, "C13–C16": 1.53}, "bader_charge_e": 0.01, "bader_charges_e": {"C1": 0.02, "C5": 0.06, "C8": -0.07, "C9": -0.1, "C11": -0.09, "C13": -0.08, "C16": 0.04}, "work_function_eV": {"clean": 5.53, "with_it": 4.4}, "d_band_centre_of_the_bonded_atoms_when_clean_eV": -1.9, "largest_move_of_a_slab_atom_Å": 0.12, "wavenumbers_cm-1": "616i 63 85 105 113 159 225 247 263 365 400 415 488 585 621 670 736 750 812 839 882 907 933 941 953 1022 1038 1045 1088 1119 1147 1182 1231 1235 1263 1281 1303 1359 1371 1391 1405 1436 1440 1714 2807 2873 2888 2929 2948 2991 3007 3050 3072 3083", "structure_Å": "C1 0.00 0.00 2.62; H2 1.00 0.16 3.05; H3 0.05 0.27 1.55; H4 -0.70 0.70 3.10; C5 -0.47 -1.44 2.80; H6 -1.52 -1.55 2.45; H7 -0.49 -1.69 3.88; C8 0.40 -2.48 2.12; C9 0.05 -3.88 2.09; H10 -0.91 -4.28 2.45; C11 1.28 -4.71 2.10; H12 1.31 -5.68 2.60; C13 2.43 -3.80 2.09; H14 3.35 -4.11 2.61; H15 3.06 -3.62 0.84; C16 1.91 -2.38 2.32; H17 2.11 -2.11 3.38; H18 2.39 -1.62 1.69; Ir(s) -0.14 -3.05 0.09; Ir(s) 2.03 -4.82 0.10"}}, "run_times": ["a search for a fragment's poses with the learned potential PET-MAD (90 atoms): 1,413 s on 16 vCPUs (Intel Xeon).", "a search for a step's saddles with the learned potential PET-MAD (90 atoms): 1,359 s on 16 vCPUs (Intel Xeon).", "rev-vdW-DF2 search for a saddle and its ends in our DFT code, with the learned potential PET-MAD choosing the steps (90 atoms): 764 s on 16 vCPUs (Intel Xeon).", "rev-vdW-DF2 relaxation of a slab in our DFT code (72 atoms): 37 s on 16 vCPUs (AMD EPYC).", "rev-vdW-DF2 single point on a slab in our DFT code, with a search for lower electronic states, 3 runs (72 to 90 atoms): 43 to 1,340 s each on 16 vCPUs (AMD EPYC, Intel Xeon).", "r²SCAN+rVV10 single point on a slab in our DFT code, with a search for lower electronic states, 2 runs (72 to 90 atoms): 205 to 302 s each on 16 vCPUs (AMD EPYC).", "optB88-vdW single point on a slab in our DFT code, with a search for lower electronic states, 2 runs (72 to 90 atoms): 76 to 217 s each on 16 vCPUs (AMD EPYC, Intel Xeon).", "RPBE single point on a slab in our DFT code, with a search for lower electronic states, 2 runs (72 to 90 atoms): 53 to 57 s each on 16 vCPUs (AMD EPYC).", "searches for saddles and their ends with a learned potential, and not DFT (90 atoms): 20 s on one shared H100.", "rev-vdW-DF2 force constants of an adsorbate by finite differences in our DFT code, 3 runs (90 atoms): 607 to 987 s each on 16 vCPUs (AMD EPYC, Intel Xeon)."]}